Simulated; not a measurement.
{"formula": "YIr12B6", "space_group": "R-3m", "property": "electric field gradients and quadrupole couplings", "method": {"name": "r²SCAN", "program": "dft", "known_error": "These runs use's own PAW data, which differ from the ground state's."}, "notes": ["The gradients are for atoms at rest. Vzz is the tensor's principal value of largest size. A coupling is the size of eQVzz/h, for the isotope's tabulated quadrupole moment Q (Stone, IAEA, INDC(NDS)-0833, 2021). A site's number counts its element's sites in the structure's order.", "Spin–orbit coupling is left out, which can move the gradients at and beside Ir. In our tests it moved some heavy elements' by next to nothing, and Bi's in Bi₂Se₃ by over half."], "caution": "Some of these results are doubtful; see the notes after them.", "values": {"sites": {"Y": {"Vzz_1e21_V_per_m2": -7.67, "asymmetry": 0.0}, "Ir1": {"Vzz_1e21_V_per_m2": -15.7, "asymmetry": 0.67, "Vzz_axis": "at 40° to its shortest bond (to B)", "isotope": "191Ir", "quadrupole_coupling_size_MHz": 310, "highest_NQR_line_MHz": 166}, "Ir2": {"Vzz_1e21_V_per_m2": 12.1, "asymmetry": 0.09, "Vzz_axis": "at 88° to its shortest bond (to B)", "isotope": "191Ir", "quadrupole_coupling_size_MHz": 238, "highest_NQR_line_MHz": 119}, "B": {"Vzz_1e21_V_per_m2": -0.53, "asymmetry": 0.9, "isotope": "11B", "quadrupole_coupling_size_MHz": 0.524, "highest_NQR_line_MHz": 0.295}}}, "structure": {"cell": {"a": 10.251, "c": 8.07}, "sites": [["Y", "3a", 0, 0, 0], ["Ir", "18g", 0.3644, 0, 0.5], ["Ir", "18h", 0.0868, 0.9132, 0.358], ["B", "18h", 0.1452, 0.8548, 0.6254]], "relaxed_in": "r²SCAN", "starting_structure": "a calculated one from the Alexandria database"}, "ground_state": {"method": "r²SCAN", "program": "dft", "energy_above_hull_meV_per_atom": 97, "magnetic_order": "none"}, "notes_on_the_results": {"notes": ["By Löwdin's projections in the DFT code, Ir1's d orbitals hold 7.83 electrons, and dxy + dx²−y² − (dxz + dyz)/2 − dz² is +0.04, with z along the axis of Vzz; Ir2's d orbitals hold 7.85 electrons, and dxy + dx²−y² − (dxz + dyz)/2 − dz² is −0.04, with z along the axis of Vzz. These counts move charge from anions to cations, so they compare only between sites with like neighbours, and to about 0.03 electron. A positive imbalance makes Vzz more positive, but uneven p orbitals, which aren't counted, often outweigh it.", "The gradient at Ir1 and Ir2 is less sure than the known error says.", "At Y and B, a coarser mesh of k-points may change the gradient by up to a quarter, or by 0.04 × 10²¹ V/m² where it is small.", "Where the asymmetry is near 1, Vzz's sign and axis say little."]}, "run_times": {"this_property": ["r²SCAN single point with electric field gradients (19 atoms, 800 k-points): 3.1 min on 4 vCPUs (Intel Xeon).", "r²SCAN single point with electric field gradients on a coarser k-mesh as a check (19 atoms, 448 k-points): 94 s on 4 vCPUs (Intel Xeon).", "r²SCAN single point (19 atoms, 448 k-points): 25 s on 16 vCPUs (Intel Xeon).", "Together these used 25 vCPU-minutes."]}}